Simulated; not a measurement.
{"formula": "MnNpO4", "space_group": "Cmmm", "property": "magnetic ground state among collinear orders", "method": {"name": "r²SCAN+U (U = 1.7 eV on Mn and 1 eV on Np)", "program": "dft", "known_error": "On oxides and halides with a U in our tests, it told rightly whether a magnet has a net moment or is an antiferromagnet in 158 of 184, missed measured ordered moments by 0.3 μB on average, and gave an order to 10 of 11 that really have none."}, "notes": ["The moments are spins alone, and a site's is that within a sphere whose radius is about 0.4 of its atom's shortest bond.", "A label such as O1 counts that element's sites, in the structure's order.", "The values with spin–orbit coupling rest on a further run, with no atom moved and the spins started along c. All the others leave it out. A small change in an actinide's spin doesn't show that the coupling matters little.", "The polarisation is averaged over about 0.1 eV.", "The moments on neptunium are the spins alone, without the orbital moment, which opposes the spin and is usually as large or larger. The real moments on neptunium, and their order, may be quite different, or they may vanish."], "caution": "Some of these results are doubtful; see the notes after them.", "values": {"magnetic_order": "ferromagnetic", "kind_of_order_is_decided_in_this_method": false, "net_moment_μB_per_formula_unit": 6.0, "magnetisation_T": 0.93, "site_moments_μB": {"Mn": 3.77, "Np": 1.52, "O1": -0.09, "O2": -0.11}, "spin_polarisation_at_fermi_level_percent": 100, "whole_band_gap_of_the_insulating_spin_eV": 2.9, "with_spin_orbit": {"sizes_of_spin_moments_μB": {"Mn": 3.79, "Np": 1.38}, "net_spin_moment_μB_per_formula_unit": 5.91}, "without_it_on_the_same_k_points": {"sizes_of_spin_moments_μB": {"Mn": 3.77, "Np": 1.52}, "net_spin_moment_μB_per_formula_unit": 6.0}, "list_of_orders": [{"order": "parallel spins", "energy_meV_per_magnetic_atom": 0}, {"order": "spins opposed in none of the Mn–Mn pairs at 3.49 Å, half of the Mn–Np pairs at 3.71 Å and none at 3.73 Å", "energy_meV_per_magnetic_atom": 34}, {"order": "spins opposed in none of the Mn–Mn pairs at 3.49 Å, half of the Mn–Np pairs at 3.71 Å and half at 3.73 Å", "energy_meV_per_magnetic_atom": 57}, {"order": "spins opposed in all of the Mn–Mn pairs at 3.49 Å, half of the Mn–Np pairs at 3.71 Å and half at 3.73 Å (1.1 μB on Np)", "energy_meV_per_magnetic_atom": 100}]}, "structure": {"cell": {"a": 6.604, "b": 6.558, "c": 3.488}, "sites": [["Mn", "2a", 0, 0, 0], ["Np", "2c", 0.5, 0, 0.5], ["O", "4h", 0.2015, 0, 0.5], ["O", "4i", 0, 0.2995, 0]], "relaxed_in": "r²SCAN+U (U = 1.7 eV on Mn and 1 eV on Np)", "starting_structure": "a calculated one, made by putting other elements into a structure from the Materials Project or the Crystallography Open Database and relaxing it with the learned potential PET-OMat"}, "ground_state": {"method": "r²SCAN+U", "program": "dft", "energy_above_hull_meV_per_atom": 79}, "notes_on_the_results": {"notes": ["By their coarse meshes of k-points, the list's energies can be several meV off.", "This is the lowest state found from nine collinear starts. The list's distances and energies, per Mn or Np atom, are from rougher runs with fewer k-points, on the structure relaxed from parallel spins. With the two compared states relaxed and with the full k-points, the best other state of short period (spins opposed in all of the Mn–Mn pairs at 3.49 Å, half of Mn–Np at 3.71 Å and half at 3.73 Å) lies 43 meV per Mn or Np atom higher. An order that turns over less often, as with two layers up and two down, or unevenly, as with one spin in four, lies closer to parallel spins, at +34 meV per Mn or Np atom in the rougher runs, but isn't counted as the best other state. The list leaves out further states, from +58 up.", "The best other state, which lay at +100 meV per Mn or Np atom in the rougher runs, has relaxed into a structure that differs from the ground state's by a strain of up to 2.7% and shifts of up to 0.06 Å. A start with parallel spins that is relaxed from there reaches no clearly lower form.", "The electrons with a U may settle in several states, and this is the lowest that a search found in this cell.", "It is a half-metal, with its gap in the minority spin.", "The crystal comes out as a metal with its U, which suits insulators: a U favours moments, and an order of charges or orbitals that would open a gap can be missed."]}}